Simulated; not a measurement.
{"formula": "Mg3AgAu", "space_group": "Pm-3m", "property": "optical response and colour of a metal", "method": {"name": "r²SCAN", "program": "dft", "known_error": "In our tests on 21 metals, its reflectance near 633 nm missed the measured one by 4 percentage points in the median, but by 19 to 28 in copper, TiN and AuAl₂, and in an earlier test by 38 in VN."}, "notes": ["The spectrum is that of independent particles, without local fields or spin–orbit coupling. The free electrons' damping isn't calculated, but taken as 0.1 eV. The transitions between bands are smeared by 0.1 eV, and their lifetimes, which would smooth peaks and dips, are left out.", "A reflectance is a flat surface's at normal incidence, and the colour is that of its mirror reflection in daylight. They and ε are means over polarisations. The film is free-standing and has that mean ε, and the sunlight is AM1.5G. The sphere is far smaller than the wavelength, and a value for a range is a mean over photon energy. The dip is the lowest clear local minimum from 390 to 750 nm, and its place is only rough.", "r²SCAN puts the filled d bands of Ag and Au too high, so any transitions from them begin too low, in a true metal by some tenths of an eV.", "The lowest plasmon is taken as the first energy at which ε₁ rises through zero with an ε₂ under 2, or under 5 if that zero is sharp. The strongest peak of energy loss can lie far higher. Over 8 eV ε₁ often grazes zero, so the plasmon can be many eV wide, and another zero could have counted. Its energy hasn't been tested against measurement."], "structure": {"cell": {"a": 6.579}, "sites": [["Mg", "1a", 0, 0, 0], ["Mg", "8g", 0.2644, 0.2644, 0.2644], ["Ag", "3d", 0.5, 0, 0], ["Au", "3c", 0, 0.5, 0.5]], "relaxed_in": "r²SCAN", "starting_structure": "a calculated one from the Alexandria database"}, "values": {"unscreened_plasma_energy_of_free_electrons_eV": 6.85, "lowest_plasmon_eV": 8.3, "interband_onset_eV": null, "reflectance_percent": {"450 nm": 81, "550 nm": 87, "633 nm": 87, "650 nm": 87}, "permittivity_at_633_nm": {"ε1": -26, "ε2": 10}, "dip_in_reflectance": {"wavelength_nm": 400, "reflectance_percent": 59}, "interband_ε2": {"0.5 eV": 87, "0.75 eV": 49, "1 eV": 35, "1.25 eV": 27, "1.5 eV": 28, "2 eV": 8.9, "3 eV": 4.8, "5 eV": 2.5}, "plasmonic_quality_−ε1/ε2_at_633_nm": 2.5, "colour_CIELAB": {"L*": 95, "a*": -3, "b*": 6, "C*": 6}, "sunlight_absorbed_by_an_opaque_piece_percent": 17, "daylight_through_a_10_nm_film_percent": 32, "absorption_of_a_small_sphere_in_water_um2_per_um3": {"400 to 700 nm": 18, "700 to 1350 nm": 2.2}, "mean_interband_ε2_from_800_to_2500_nm": 43}, "ground_state": {"method": "r²SCAN", "program": "dft", "energy_above_hull_meV_per_atom": 48, "magnetic_order": "none"}, "notes_on_the_results": {"notes": ["With the transitions between bands, the lowest plasmon lies at 8.30 eV, where the mean ε₁ rises through zero and ε₂, with the free electrons' part, is 1.2.", "Up to 8 eV, the mean ε₂ of the transitions between bands has a local peak of 6.3 at 3.2 eV. It is already over 1 at 0.3 eV, the lowest energy that is looked at, so no onset is given. A clear window, in which it stays under 1 just above the plasmon, is looked for only where the plasmon lies under 5 eV.", "Between 0.5 and 5 eV, a small sphere of it in water absorbs with its most prominent peak at 4.64 eV, where its cross-section for each volume is 196 μm² per μm³ and ε is −3.1 + 2.4i. The sphere's plasmon needs ε₁ near −3.5 and a small ε₂."]}, "run_times": {"this_property": ["r²SCAN single point with independent-particle optics (15 atoms, 256 k-points, 188 bands, k·p interpolation between the k-points): 2.6 min on 4 vCPUs (Intel Xeon)."]}}